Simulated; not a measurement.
{"title": "Al(CH₃)₃(g) + H* → Al(CH₃)₂* + CH₄(g), at a surface P atom on H-covered GaP(001)-2×2", "sort": "exchange with a surface group", "process": "epitaxy on GaP from the vapour, or its doping, pretreatment or contamination", "equation": "Al(CH₃)₃(g) + H* → Al(CH₃)₂* + CH₄(g)", "surface": "H-covered GaP(001)-2×2: rows of P dimers. One atom of each dimer bears H. The site is a surface P atom. In the equation, * marks a group on the surface.", "molecules": ["trimethylaluminium"], "series": [{"series": "exchange with a surface group, as the crystal changes (reaction: Al(CH₃)₃(g) + H* → Al(CH₃)₂* + CH₄(g); face: (001)-2×2; cover of the other sites: H; at a surface P atom)", "what_changes": "the crystal", "here": "GaP"}, {"series": "exchange with a surface group, as the reaction changes (crystal: GaP; face: (001)-2×2; cover of the other sites: H; at a surface P atom)", "what_changes": "the reaction", "here": "Al(CH₃)₃(g) + H* → Al(CH₃)₂* + CH₄(g)"}], "method": {"slab": "The slab has 7 atomic layers, and was built at the bulk's r²SCAN+rVV10 lattice constants. Its lowest two layers are held, as is the underside's ending of H on three dangling bonds in four. The top's reconstruction and cover were chosen, and weren't tested against others. For this record DFT relaxed all but the 28 held atoms of the slab's 72 (Ga₂₄P₃₂H₁₆), in a periodic cell of 10.87 by 10.87 Å at 90° (1.18 nm²) that is 25 Å high.", "dft": "Plane-wave PAW DFT in our DFT code, with a cutoff of 510 eV (around which the plane waves fade out), a 2×2 mesh of k-points shifted from Γ by 0.5 and 0.5 of a step, Gaussian smearing of 0.02 eV and a dipole correction. Each gas is one molecule in a box, at the same cutoff. Structures were converged on r²SCAN+rVV10's own forces, to 0.03 eV/Å unless a doubt says otherwise, by our optimiser, in which a learned potential only chooses the next point. Each energy is then a single point with a search for lower electronic states, magnetic ones included. The values in HSE06-D3(BJ), rev-vdW-DF2, RPBE and ωB97M-V are such single points on r²SCAN+rVV10's structures, and not those methods' own minima or saddles. RPBE has no dispersion term, so can put a state that dispersion binds, as it does a large adsorbed molecule, far too high.", "search": "Paths were searched with the potential PET-MAD (PET-MAD-S 1.6, learned from r²SCAN without spin), with D3(BJ) added. From 1 choice of reacting atoms it relaxed 112 poses with the bonds half made, tried to climb from 16 of them to saddles, and drove the bonds from 10 other starts, and found 10 paths, repeats included. 3 of the lowest paths were then tried in DFT. The record gives one that runs downhill from the gas if there is one, and otherwise the lowest, preferring those without side reactions. Each saddle has a negative curvature in DFT, and was followed down on both sides. A lower path, or another reaction altogether, may exist. Any barrier between the gas and the path's start wasn't searched for in DFT.", "zero_point_terms": "They are harmonic, from the vibrations of 18 atoms at and around the reacting bonds, with all the others held. Each is for r²SCAN+rVV10's own states, and needn't suit a method whose value is between others.", "warnings": "The optimiser's points go through the program's interface for dynamics, which can warn of a trajectory's energy whenever the search jumps to an unrelated structure. A real change of electronic state at a given structure shows against its single point, and is then listed as a doubt."}, "known_errors": ["This sort of step hasn't been checked against measurements. Where 17 of our saddles' energies from the gas were set against experiments, mostly for small molecules on silicon and metals, r²SCAN+rVV10 was off by 0.38 eV on average (70% of their mean size), and too low in 16. On the same structures the error was 0.30 eV (55%) in rev-vdW-DF2, 0.28 eV (51%) in RPBE.", "In 94 random steps of this kind, a second search with two to four times the tries found a path more than 0.1 eV lower, or one with no barrier, in 6, where barriers averaged 1.0 eV. Six slower ones hadn't ended, and neither search can find a mechanism that wasn't among its routes.", "On our structures, mostly of non-metals, VASP's single points repeated 133 of r²SCAN+rVV10's barriers to 0.008 eV on average (1% of their mean size), and 159 reaction energies to 0.012 eV (1%). A finer k-mesh moved such values by under 0.01 eV on average (under 1%), and by 0.17 eV at most.", "Energies are electronic ones, extrapolated to no smearing, with no zero-point, thermal or entropy terms and no spin–orbit coupling. They hold for this slab and coverage, and the slab's size wasn't varied for this case."], "reacting_bonds": {"site_and_mechanism": "the molecule's C atom bonds to the surface group's H atom, and the rest of the molecule stays on the surface", "bonds_to_form": ["C74–H71"], "bonds_to_break": ["Al73–C74", "P4–H71"], "pairs_that_the_search_drew_together": ["Al73–P4"]}, "outcome": "One saddle was found on the path.", "values": [{"quantity": "barrier", "definition": "The energy of the saddle less that of the path's start.", "eV": {"r²SCAN+rVV10": 0.83, "HSE06-D3(BJ)": 0.88, "rev-vdW-DF2": 0.8, "RPBE": 0.64, "ωB97M-V": 1.14}, "agreement": "The slab's 4 methods with dispersion span 0.34 eV, or 41% of r²SCAN+rVV10's value.", "zero_point_term_to_add_eV": {"r²SCAN+rVV10": -0.05}}, {"quantity": "saddle's energy from the gas", "definition": "The energy of the saddle less that of the reactants apart. It's negative where the saddle lies below the gas's level.", "eV": {"r²SCAN+rVV10": -0.21, "HSE06-D3(BJ)": -0.35, "rev-vdW-DF2": -0.12, "RPBE": 0.57, "ωB97M-V": 0.08}, "agreement": "The slab's 4 methods with dispersion disagree on the sign, and span 0.43 eV, or 205% of r²SCAN+rVV10's value. RPBE, without dispersion, has the opposite sign to r²SCAN+rVV10.", "zero_point_term_to_add_eV": {"r²SCAN+rVV10": -0.01}}, {"quantity": "reverse barrier", "definition": "The energy of the saddle less that of the path's end.", "eV": {"r²SCAN+rVV10": 0.93, "HSE06-D3(BJ)": 0.96, "rev-vdW-DF2": 0.93, "RPBE": 0.94, "ωB97M-V": 1.19}, "agreement": "The slab's 4 methods with dispersion span 0.26 eV, or 28% of r²SCAN+rVV10's value.", "zero_point_term_to_add_eV": {"r²SCAN+rVV10": -0.13}}, {"quantity": "adsorption energy", "definition": "The energy of the path's start less that of the reactants apart. It's negative where the gas binds, before it reacts. Only places near the reacting sites were searched.", "eV": {"r²SCAN+rVV10": -1.04, "HSE06-D3(BJ)": -1.23, "rev-vdW-DF2": -0.92, "RPBE": -0.08, "ωB97M-V": -1.06}, "agreement": "The slab's 4 methods with dispersion agree on the sign, and span 0.31 eV, or 30% of r²SCAN+rVV10's value. RPBE, without dispersion, has the same sign as r²SCAN+rVV10.", "zero_point_term_to_add_eV": {"r²SCAN+rVV10": 0.05}}, {"quantity": "reaction energy", "definition": "The energy of the products apart less that of the reactants apart. It's negative where the step releases energy. The surface after was relaxed from this path's end, and may not be in its lowest form.", "eV": {"r²SCAN+rVV10": -0.88, "HSE06-D3(BJ)": -1.03, "rev-vdW-DF2": -0.87, "RPBE": -0.55, "ωB97M-V": -0.83}, "agreement": "The slab's 4 methods with dispersion agree on the sign, and span 0.20 eV, or 23% of r²SCAN+rVV10's value. RPBE, without dispersion, has the same sign as r²SCAN+rVV10.", "zero_point_term_to_add_eV": {"r²SCAN+rVV10": 0.08}}, {"quantity": "reaction energy to the lowest product found", "definition": "The same equation's energy, to the lowest product of a separate search over sites and conformers, which a learned potential proposed and DFT relaxed. No path to that product was calculated. This case's series take this value. In it P4 is bonded to P5, Ga14, Ga12 and Al73; Al73 is bonded to C82, C78, P4 and P5.", "eV": {"r²SCAN+rVV10": -1.47, "HSE06-D3(BJ)": -1.61, "rev-vdW-DF2": -1.36, "RPBE": -1.0, "ωB97M-V": -1.36}, "agreement": "The slab's 4 methods with dispersion agree on the sign, and span 0.25 eV, or 17% of r²SCAN+rVV10's value. RPBE, without dispersion, has the same sign as r²SCAN+rVV10."}, {"quantity": "reaction energy before anything leaves", "definition": "The energy of the path's end less that of the reactants apart.", "eV": {"r²SCAN+rVV10": -1.13, "HSE06-D3(BJ)": -1.3, "rev-vdW-DF2": -1.06, "RPBE": -0.38, "ωB97M-V": -1.11}, "agreement": "The slab's 4 methods with dispersion agree on the sign, and span 0.24 eV, or 21% of r²SCAN+rVV10's value. RPBE, without dispersion, has the same sign as r²SCAN+rVV10.", "zero_point_term_to_add_eV": {"r²SCAN+rVV10": 0.13}}, {"quantity": "desorption energy of what leaves", "definition": "The energy of the products apart less that of the path's end. It includes the surface's relaxation afterwards, and no barrier to it was searched for.", "eV": {"r²SCAN+rVV10": 0.25, "HSE06-D3(BJ)": 0.27, "rev-vdW-DF2": 0.18, "RPBE": -0.17, "ωB97M-V": 0.28}, "agreement": "The slab's 4 methods with dispersion agree on the sign, and span 0.10 eV, or 40% of r²SCAN+rVV10's value. RPBE, without dispersion, has the opposite sign to r²SCAN+rVV10.", "zero_point_term_to_add_eV": {"r²SCAN+rVV10": -0.05}}], "rate_constants": {"about": "log₁₀ of rates in s⁻¹ over one saddle at one site, by harmonic transition-state theory. Each takes its method's energies, and r²SCAN+rVV10's quantum vibrations of the atoms that the zero-point terms cover, with those under 50 cm⁻¹ raised to that. The spread is that of the methods with dispersion. It isn't the whole error, since tunnelling, other paths, anharmonic motion and the other atoms' entropy are left out. None is given where a barrier is too low for the theory, or from a molecule that the method binds by under 3kT. They haven't been checked against measurements, and aren't rates of growth or etching.", "tables": [{"of": "From the gas over the saddle. It's for a free site and an ideal gas at 1 Torr, and holds while adsorbed molecules mostly desorb again. None is given where they would mostly fill the site.", "rates": [{"celsius": 400, "log10_per_second": {"r²SCAN+rVV10": 1.3, "HSE06-D3(BJ)": 2.3, "rev-vdW-DF2": 0.6, "RPBE": -4.5, "ωB97M-V": -0.9}, "spread_in_decades": 3.2}, {"celsius": 550, "log10_per_second": {"r²SCAN+rVV10": 1.1, "HSE06-D3(BJ)": 1.9, "rev-vdW-DF2": 0.6, "RPBE": -3.6, "ωB97M-V": -0.7}, "spread_in_decades": 2.6}, {"celsius": 700, "log10_per_second": {"r²SCAN+rVV10": 1.0, "HSE06-D3(BJ)": 1.7, "rev-vdW-DF2": 0.6, "RPBE": -3.0, "ωB97M-V": -0.5}, "spread_in_decades": 2.2}]}, {"of": "From the path's start over the saddle. The molecule can desorb instead, so this doesn't rank gases by how readily they react.", "rates": [{"celsius": 400, "log10_per_second": {"r²SCAN+rVV10": 6.6, "HSE06-D3(BJ)": 6.2, "rev-vdW-DF2": 6.8, "RPBE": null, "ωB97M-V": 4.2}, "spread_in_decades": 2.6}, {"celsius": 550, "log10_per_second": {"r²SCAN+rVV10": 7.6, "HSE06-D3(BJ)": 7.4, "rev-vdW-DF2": 7.9, "RPBE": null, "ωB97M-V": 5.7}, "spread_in_decades": 2.2}, {"celsius": 700, "log10_per_second": {"r²SCAN+rVV10": 8.4, "HSE06-D3(BJ)": 8.1, "rev-vdW-DF2": 8.6, "RPBE": null, "ωB97M-V": 6.8}, "spread_in_decades": 1.8}]}, {"of": "Backwards from the path's end over the saddle. The molecule can desorb instead, so this doesn't rank gases by how readily they react.", "rates": [{"celsius": 400, "log10_per_second": {"r²SCAN+rVV10": 5.1, "HSE06-D3(BJ)": 4.9, "rev-vdW-DF2": null, "RPBE": null, "ωB97M-V": 3.2}}, {"celsius": 550, "log10_per_second": {"r²SCAN+rVV10": null, "HSE06-D3(BJ)": 6.0, "rev-vdW-DF2": null, "RPBE": null, "ωB97M-V": 4.6}}]}]}, "states": {"about": "All of these are r²SCAN+rVV10's, unless a key names another method. An atom's number is its place in the cell, and a bonded neighbour is any atom within about 1.3 times the sum of the covalent radii, which at a saddle can be a mere contact. Energies count from the surface before the step, with any arriving gas far away. An imaginary wavenumber is from DFT's curvature along a direction that the optimiser's model gave, so its size is a lower limit. Stiff vibrations are the harmonic ones above 1300 cm⁻¹, of the atoms around the reacting bonds alone. Bader's charges are left out where their basins were doubtful, and on a slab with covalent bonds between like atoms, where their signs can mislead. Löwdin's are on another scale, and are too positive by the electrons that their orbitals miss, as their mean shows. A slab's gap and edges are those of the whole thin slab at its k-points, surface states and underside included, so they aren't the material's own. Those points omit Γ, so they can overstate even the slab's gap, and serve only to compare states. Where a molecule has no bound empty level, its LUMO is a state of its box. The dipole is the whole cell's, and is positive where its positive end is on top.", "in_order": [{"state": "the surface before the step", "is": "a minimum", "lengths_Å": {"P4–H71": 1.41}, "stiff_vibrations_per_cm": [2400], "bonded_neighbours_Å": {"P4": "H71 1.41, P5 2.24, Ga14 2.42, Ga12 2.42", "H71": "P4 1.41"}, "loewdin_charges_e": {"P4": 0.18, "H71": 0.06, "mean of all atoms": 0.03}, "gap_eV": {"r²SCAN+rVV10": 1.9, "HSE06-D3(BJ)": 2.47}, "band_edges_from_the_vacuum_eV": {"r²SCAN+rVV10": {"highest_filled": -5.06, "lowest_empty": -3.16}, "HSE06-D3(BJ)": {"highest_filled": -5.36, "lowest_empty": -2.89}}, "dipole_e_Å": -0.25}, {"state": "the arriving gas", "is": "a molecule of AlC₃H₉", "lengths_Å": {"Al73–C74": 1.95}, "bonded_neighbours_Å": {"Al73": "C82 1.95, C78 1.95, C74 1.95", "C74": "H76 1.09, H77 1.09, H75 1.10, Al73 1.95"}, "loewdin_charges_e": {"Al73": 1.21, "C74": -0.89, "mean of all atoms": 0.03}, "homo_lumo_gap_eV": {"r²SCAN+rVV10": 5.76, "HSE06-D3(BJ)": 6.41}}, {"state": "the path's start", "is": "a minimum", "energy_eV": -1.04, "lengths_Å": {"C74–H71": 3.21, "Al73–C74": 1.97, "P4–H71": 1.41, "Al73–P4": 4.03}, "bonded_neighbours_Å": {"P4": "H71 1.41, P5 2.23, Ga14 2.42, Ga12 2.42", "H71": "P4 1.41", "Al73": "C74 1.97, C82 1.97, C78 2.00, P5 2.52", "C74": "H75 1.09, H77 1.10, H76 1.10, Al73 1.97"}, "loewdin_charges_e": {"P4": 0.17, "H71": 0.07, "Al73": 0.94, "C74": -0.86, "mean of all atoms": 0.03}, "gap_eV": {"r²SCAN+rVV10": 1.91, "HSE06-D3(BJ)": 2.48}, "dipole_e_Å": -0.57, "other_bonds_since_the_reactants": "P5–Al73 formed"}, {"state": "the saddle", "is": "a saddle", "energy_eV": -0.21, "lengths_Å": {"C74–H71": 1.5, "Al73–C74": 2.11, "P4–H71": 1.67, "Al73–P4": 3.35}, "angles_deg": {"Al73–C74–H71": 75, "P4–H71–C74": 165}, "imaginary_wavenumber_per_cm": 980, "bonded_neighbours_Å": {"P4": "H71 1.67, P5 2.24, Ga12 2.40, Ga14 2.40", "H71": "P4 1.67", "Al73": "C82 1.96, C78 1.97, C74 2.11, P5 2.47", "C74": "H77 1.09, H75 1.09, H76 1.11, Al73 2.11"}, "loewdin_charges_e": {"P4": -0.01, "H71": 0.16, "Al73": 0.97, "C74": -0.8, "mean of all atoms": 0.03}, "gap_eV": {"r²SCAN+rVV10": 1.89, "HSE06-D3(BJ)": 2.46}, "dipole_e_Å": -0.28, "other_bonds_since_the_reactants": "P5–Al73 formed"}, {"state": "the path's end", "is": "a minimum", "energy_eV": -1.13, "lengths_Å": {"C74–H71": 1.1, "Al73–C74": 2.8, "P4–H71": 2.88, "Al73–P4": 3.68}, "bonded_neighbours_Å": {"P4": "P5 2.25, Ga14 2.38, Ga12 2.39", "H71": "C74 1.10", "Al73": "C82 1.94, C78 1.95, P5 2.35", "C74": "H75 1.09, H77 1.09, H76 1.09, H71 1.10"}, "loewdin_charges_e": {"P4": -0.16, "H71": 0.19, "Al73": 0.99, "C74": -0.62, "mean of all atoms": 0.03}, "gap_eV": {"r²SCAN+rVV10": 1.87, "HSE06-D3(BJ)": 2.44}, "dipole_e_Å": 0.11, "other_bonds_since_the_reactants": "P5–Al73 formed"}, {"state": "the surface after the step", "is": "a minimum", "lengths_Å": {"Al73–P4": 3.56}, "bonded_neighbours_Å": {"P4": "P5 2.25, Ga14 2.39, Ga12 2.39", "Al73": "C82 1.94, C78 1.95, P5 2.33"}, "loewdin_charges_e": {"P4": -0.14, "Al73": 1.01, "mean of all atoms": 0.03}, "gap_eV": {"r²SCAN+rVV10": 1.86, "HSE06-D3(BJ)": 2.43}, "band_edges_from_the_vacuum_eV": {"r²SCAN+rVV10": {"highest_filled": -4.71, "lowest_empty": -2.85}, "HSE06-D3(BJ)": {"highest_filled": -5.01, "lowest_empty": -2.58}}, "dipole_e_Å": -0.02, "other_bonds_since_the_reactants": "P5–Al73 formed"}, {"state": "the leaving gas", "is": "a molecule of CH₄", "lengths_Å": {"C74–H71": 1.09}, "bonded_neighbours_Å": {"H71": "C74 1.09", "C74": "H77 1.09, H75 1.09, H76 1.09, H71 1.09"}, "loewdin_charges_e": {"H71": 0.21, "C74": -0.65, "mean of all atoms": 0.04}, "homo_lumo_gap_eV": {"r²SCAN+rVV10": 9.74, "HSE06-D3(BJ)": 10.18}}]}, "structures": {"about": "Positions in Å of the reacting groups and the atoms that hold them, with the vacuum along +z. The slab is periodic in its plane, so two bonded atoms may be printed a cell apart. The minima and saddles are r²SCAN+rVV10's.", "the path's start": "P4 6.24 4.72 14.84; P5 4.67 6.29 15.02; Ga12 5.26 2.80 13.73; Ga14 8.15 5.71 13.73; H71 6.50 4.46 16.20; Al73 3.79 6.71 17.34; C74 4.08 4.98 18.24; H75 5.13 4.83 18.53; H76 3.50 4.92 19.16; H77 3.79 4.11 17.63; C78 1.95 7.13 16.67; H79 1.38 6.25 16.35; H80 1.34 7.64 17.42; H81 2.02 7.80 15.81; C82 4.83 8.28 17.93; H83 4.50 8.63 18.92; H84 5.90 8.07 18.02; H85 4.72 9.14 17.25", "the saddle": "P4 6.27 4.69 14.97; P5 4.68 6.26 14.98; Ga12 5.30 2.86 13.75; Ga14 8.10 5.67 13.76; H71 5.94 4.62 16.60; Al73 4.63 6.23 17.45; C74 5.36 4.31 17.95; H75 6.36 3.99 18.21; H76 4.94 4.65 18.92; H77 4.76 3.45 17.65; C78 2.75 6.31 18.01; H79 2.23 5.35 17.89; H80 2.65 6.59 19.06; H81 2.18 7.04 17.43; C82 5.93 7.54 18.11; H83 6.01 7.49 19.20; H84 6.94 7.39 17.70; H85 5.63 8.57 17.87", "the path's end": "P4 6.34 4.63 15.13; P5 4.75 6.20 14.94; Ga12 5.36 2.92 13.79; Ga14 8.04 5.62 13.78; H71 4.56 4.54 17.39; Al73 4.15 6.79 17.13; C74 4.08 4.27 18.35; H75 4.88 3.99 19.03; H76 3.49 5.08 18.80; H77 3.42 3.43 18.14; C78 2.23 7.13 17.29; H79 1.65 6.20 17.23; H80 1.94 7.64 18.21; H81 1.89 7.74 16.46; C82 5.57 7.39 18.31; H83 5.38 7.13 19.36; H84 6.54 6.96 18.03; H85 5.67 8.48 18.27"}, "run_times": ["relaxations with the learned potential PET-MAD and D3(BJ) (72 atoms): 20 s on 8 vCPUs (AMD EPYC).", "search for the step's paths with the learned potential PET-MAD and D3(BJ), 2 runs (85 atoms): 980 to 1,034 s each on 16 vCPUs (AMD EPYC, Intel Xeon).", "r²SCAN+rVV10 relaxation in our DFT code, with the learned potential PET-MAD choosing the steps, 11 runs (72 to 85 atoms): 37 to 205 s each on 16 vCPUs (AMD EPYC, AMD EPYC 9755, Intel Xeon).", "r²SCAN+rVV10 single point in our DFT code, with a search for lower electronic states, 14 runs (72 to 85 atoms): 68 to 374 s each on 16 vCPUs (AMD EPYC, AMD EPYC 9755, Intel Xeon).", "r²SCAN+rVV10 relaxation of a molecule in our DFT code, with the learned potential PET-MAD choosing the steps, 2 runs (5 to 13 atoms): 23 to 50 s each on 8 vCPUs (AMD EPYC, Intel Xeon).", "r²SCAN+rVV10 single point of a molecule in our DFT code, with a search for lower electronic states, 2 runs (5 to 13 atoms): 24 to 50 s each on 8 vCPUs (AMD EPYC, Intel Xeon).", "r²SCAN+rVV10 search for saddles and their ends in our DFT code, with the learned potential PET-MAD choosing the steps (85 atoms): 794 s on 16 vCPUs (AMD EPYC).", "search for the lowest product with the learned potential PET-MAD and D3(BJ), 2 runs (85 atoms): 160 to 170 s each on 16 vCPUs (Intel Xeon).", "rev-vdW-DF2 single point in our DFT code, with a search for lower electronic states, 2 runs (72 to 80 atoms): 46 to 70 s each on 16 vCPUs (AMD EPYC, Intel Xeon).", "RPBE single point in our DFT code, with a search for lower electronic states, 2 runs (72 to 80 atoms): 52 to 63 s each on 16 vCPUs (AMD EPYC, Intel Xeon).", "HSE06-D3(BJ) single point in our DFT code, with a search for lower electronic states (80 atoms): 19 s on one H100.", "ωB97M-V single point in our DFT code, with a search for lower electronic states (80 atoms): 49 s on one H100.", "rev-vdW-DF2 single point of a molecule in our DFT code, with a search for lower electronic states, 2 runs (5 to 13 atoms): 16 to 37 s each on 8 vCPUs (AMD EPYC, Intel Xeon).", "RPBE single point of a molecule in our DFT code, with a search for lower electronic states, 2 runs (5 to 13 atoms): 10 to 22 s each on 8 vCPUs (AMD EPYC, Intel Xeon).", "HSE06-D3(BJ) single point of a molecule in our DFT code, with a search for lower electronic states, 2 runs (5 to 13 atoms): 24 to 41 s each on 8 vCPUs (AMD EPYC, Intel Xeon).", "ωB97M-V single point of a molecule in our DFT code, with a search for lower electronic states, 2 runs (5 to 13 atoms): 51 to 109 s each on 8 vCPUs (AMD EPYC, Intel Xeon).", "HSE06-D3(BJ) single point in our DFT code, with a search for lower electronic states (72 atoms): 729 s on 16 vCPUs (AMD EPYC).", "ωB97M-V single point in our DFT code, with a search for lower electronic states (72 atoms): 1,182 s on 16 vCPUs (AMD EPYC).", "rev-vdW-DF2 single points on 4 structures in our DFT code, with a search for lower electronic states (85 atoms): 237 s on 16 vCPUs (AMD EPYC).", "RPBE single points on 4 structures in our DFT code, with a search for lower electronic states (85 atoms): 308 s on 16 vCPUs (Intel Xeon).", "HSE06-D3(BJ) single points on 4 structures in our DFT code, with a search for lower electronic states (85 atoms): 2,116 s on 16 vCPUs (AMD EPYC).", "ωB97M-V single points on 4 structures in our DFT code, with a search for lower electronic states (85 atoms): 5,574 s on 16 vCPUs (AMD EPYC).", "r²SCAN+rVV10 force constants by finite differences in our DFT code, 5 runs (72 to 85 atoms): 410 to 3,066 s each on 16 vCPUs (AMD EPYC, Intel Xeon).", "r²SCAN+rVV10 force constants by finite differences in our DFT code, 2 runs (5 to 13 atoms): 193 to 209 s each on 8 vCPUs (AMD EPYC, Intel Xeon)."]}